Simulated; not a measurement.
{"formula": "AgGa4Bi", "space_group": "C2/m", "property": "optical response and colour of a metal", "method": {"name": "r²SCAN", "program": "dft", "known_error": "In our tests on 21 metals, its reflectance near 633 nm missed the measured one by 4 percentage points in the median, but by 19 to 28 in copper, TiN and AuAl₂, and in an earlier test by 38 in VN."}, "notes": ["The spectrum is that of independent particles, without local fields or spin–orbit coupling. The free electrons' damping isn't calculated, but taken as 0.1 eV. The transitions between bands are smeared by 0.1 eV, and their lifetimes, which would smooth peaks and dips, are left out.", "A reflectance is a flat surface's at normal incidence, and the colour is that of its mirror reflection in daylight. They and ε are means over polarisations. The film is free-standing and has that mean ε, and the sunlight is AM1.5G. The sphere is far smaller than the wavelength, and a value for a range is a mean over photon energy.", "The lowest plasmon is taken as the first energy at which ε₁ rises through zero with an ε₂ under 2, or under 5 if that zero is sharp. The strongest peak of energy loss can lie far higher. Over 8 eV ε₁ often grazes zero, so the plasmon can be many eV wide, and another zero could have counted. Its energy hasn't been tested against measurement."], "values": {"unscreened_plasma_energy_of_free_electrons_eV": 4.79, "least_unscreened_plasma_energy_over_polarisations_eV": 4.0, "polarisation_of_plasmon_and_onset": "in the direction in which the crystal conducts best", "lowest_plasmon_eV": 13.28, "interband_onset_eV": null, "reflectance_percent": {"450 nm": 73, "550 nm": 73, "633 nm": 73, "650 nm": 73}, "permittivity_at_633_nm": {"ε1": -20, "ε2": 37}, "interband_ε2": {"0.5 eV": 101, "0.75 eV": 89, "1 eV": 73, "1.25 eV": 65, "1.5 eV": 52, "2 eV": 36, "3 eV": 15, "5 eV": 3.7}, "plasmonic_quality_−ε1/ε2_at_633_nm": 0.53, "colour_CIELAB": {"L*": 89, "a*": 0, "b*": 0, "C*": 0}, "sunlight_absorbed_by_an_opaque_piece_percent": 27, "daylight_through_a_10_nm_film_percent": 11, "width_of_hyperbolic_range_eV": 0.0, "absorption_of_a_small_sphere_in_water_um2_per_um3": {"400 to 700 nm": 8.0, "700 to 1350 nm": 2.4}, "mean_interband_ε2_from_800_to_2500_nm": 74}, "structure": {"cell": {"a": 12.766, "b": 6.354, "c": 6.506, "beta": 106.28}, "sites": [["Ag", "4i", 0.0784, 0, 0.3683], ["Ga", "4g", 0, 0.2472, 0], ["Ga", "4i", 0.208, 0, 0.1185], ["Ga", "8j", 0.0878, 0.2997, 0.6903], ["Bi", "4i", 0.273, 0, 0.7365]], "relaxed_in": "r²SCAN", "starting_structure": "a calculated one from the Alexandria database"}, "ground_state": {"method": "r²SCAN", "program": "dft", "energy_above_hull_meV_per_atom": 116, "magnetic_order": "none"}, "notes_on_the_results": {"notes": ["The free electrons' plasma energy is 4.79 eV (5.8 at 38° from a, 4.3 along b and 4.0 at 22° from c). The plasmon is given for light polarised in the direction in which the crystal conducts best. With the transitions between bands, the lowest plasmon lies at 13.28 eV, where that polarisation's ε₁ rises through zero and ε₂, with the free electrons' part, is 0.47.", "For light polarised in the direction in which the crystal conducts best, the ε₂ of the transitions between bands is already over 1 at 0.3 eV, the lowest energy that is looked at, so no onset is given. A clear window, in which it stays under 1 just above the plasmon, is looked for only where the plasmon lies under 5 eV.", "At 633 nm, by axis, ε is −30 + 35i along b, −26 + 38i at 27° from a and −3.6 + 39i at 11° from c. Depending on the polarisation, the reflectance runs from 66 to 78%, a contrast of 13 points by the unrounded values.", "The absorption of a small sphere of it in water has no strong, clear peak between 0.5 and 5 eV, but rises to 80 μm² per μm³ by 5 eV. The sphere's plasmon needs ε₁ near −3.5 and a small ε₂.", "From 0.43 eV to 1.84 eV, ε₁ is negative for one polarisation and positive for another. But to count as hyperbolic it has to be larger in size than ε₂ in both, and no such range is 0.05 eV wide. Within that stretch it comes nearest at 1.20 eV, where ε is −23 + 64i at 45° from a and 14 + 46i at 29° from c."]}, "run_times": {"this_property": ["r²SCAN single point with independent-particle optics (12 atoms, 245 k-points, 161 bands, k·p interpolation between the k-points): 37 s on 16 vCPUs (AMD EPYC)."]}}